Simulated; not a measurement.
{"formula": "Zr3NiGa3", "space_group": "C2/m", "property": "plasma frequency and Fermi velocity", "method": {"name": "r²SCAN", "program": "The DFT code and BoltzTraP2 26.3.1", "known_error": "In our tests on 28 metals, its plasma frequencies missed the measured ones by 13% in the median and were mostly too high, most of all in the magnets Fe and FeSn, at 1.7 and 2.6 times the measured."}, "notes": ["BoltzTraP2 interpolated the bands from 1796 irreducible k-points. The sums over the Fermi surface are at 300 K, without spin–orbit coupling. The plasma frequency is Drude's, unscreened. All electrons are taken to have one mean free path λ, which isn't calculated. Correlations that make electrons heavier are left out."], "values": {"plasma_frequency_eV": 2.56, "rms_fermi_velocity_1e5_m_per_s": 2.73, "resistivity_times_mean_free_path_1e-16_ohm_m2": 22.7, "lowest_plasma_frequency_eV": 1.94, "highest_plasma_frequency_eV": 2.89, "resistivity_times_mean_free_path_along_best_axis_1e-16_ohm_m2": 18.9, "resistivity_times_mean_free_path_along_worst_axis_1e-16_ohm_m2": 34.2}, "structure": {"cell": {"a": 10.052, "b": 3.975, "c": 13.22, "beta": 109.5}, "sites": [["Zr", "4i", 0.0251, 0, 0.3787], ["Zr", "4i", 0.1059, 0, 0.9222], ["Zr", "4i", 0.2397, 0, 0.2303], ["Ni", "4i", 0.2619, 0, 0.6097], ["Ga", "4i", 0.3608, 0, 0.458], ["Ga", "4i", 0.3839, 0, 0.9247], ["Ga", "4i", 0.4744, 0, 0.7673]], "relaxed_in": "r²SCAN", "starting_structure": "a calculated one from the Alexandria database"}, "ground_state": {"method": "r²SCAN", "program": "dft", "energy_above_hull_meV_per_atom": 37, "magnetic_order": "none"}, "notes_on_the_results": {"notes": ["The plasma frequency is 2.89 eV at 12° from a, 2.74 along b and 1.94 at 12° from the normal to the ab plane, with a root mean square of 2.56. On their own k-mesh, these sums have 0.60 states per eV and atom at the Fermi level.", "The resistivity times λ is 18.9 × 10⁻¹⁶ Ω m² at 12° from a, 20.0 along b and 34.2 at 12° from the normal to the ab plane, with a harmonic mean of 22.7."]}, "run_times": {"this_property": ["r²SCAN single point with band energies, 8 runs (14 atoms, 200 k-points): from 20 s (bands at 82 k-points) to 50 s (bands at 898 k-points) on 16 vCPUs (AMD EPYC), summing to 5.2 min.", "BoltzTraP2, band interpolation and Boltzmann transport, 4 runs (14 atoms, 10 bands): from 3 s (82 irreducible k-points) to 15 s (1,796 irreducible k-points) on 4 vCPUs (AMD EPYC), summing to 26 s.", "Together these used 85 vCPU-minutes."]}}